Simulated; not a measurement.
{"formula": "Ba2Mg2Bi2Sb", "space_group": "C2/m", "property": "orbital make-up of the electronic states", "method": {"name": "r²SCAN+rVV10, with Löwdin's projections of the states", "program": "our DFT code", "known_error": "In our tests on 61 crystals, our DFT code and VASP agreed within 0.05 eV on a centre and 1 point on a share nine times in ten, but another choice of orbitals often changes a share by 10 to 60% of itself, and typically moves a centre by 0.1 eV, or by 0.3 for an early metal's d and 0.7 for a metal's p."}, "notes": ["Our DFT code projects the states on free atoms' orbitals, made orthogonal by Löwdin's method, and our own script averages over energy, so counts and shares are approximate.", "A shell's centre is the mean energy of the middle 80% of its filled states, over all its element's atoms, and its marks are the means around their 10% and 90% points. Its count includes its share of the bonds, so a formally empty shell has one too.", "Energies are from the valence-band top, and states are counted down to −17 eV. A shell may have gaps between its marks, so its centre is a mean and needn't be a level. Weight in a distant band can pull a mark far out, and the centre too.", "The shares of the highest filled and the lowest empty state are means over any states that are degenerate with them. Those within 0.3 eV can differ, since a flatter band nearby can outweigh that state.", "The rest of the states lies in shells that aren't named, such as most elements' outer s, or in no orbital, as between the atoms. Most metals' empty p shells aren't projected on, so their neighbours' counts and shares take in part of that weight.", "The empty d shell of Ba is projected on for the shares, and not for the counts.", "The d shell of Ba is wide enough to take in part of the neighbours' states, so its weight in the filled states can be too high.", "These states are calculated without spin–orbit coupling, which would split Ba 5p, Bi 6p and Sb 5p, and could mix or swap the make-up of the band edges.", "The remaining notes are on the crystal's structure and ground state.", "Without spin–orbit coupling, the gap in r²SCAN+rVV10 of a compound of Pb, Bi or Po can be far wider than the real one, as it is in PbTe and Bi₂Te₃.", "r²SCAN+rVV10 can choose the wrong magnetic order, or give one to a crystal that really has none."], "values": {"filled_shells": {"Ba 5p": {"electrons_per_atom": 6.0, "centre_eV": -13.86, "lower_mark_eV": -14.0, "upper_mark_eV": -13.7}, "Bi 6s": {"electrons_per_atom": 1.9, "centre_eV": -10.55, "lower_mark_eV": -10.9, "upper_mark_eV": -9.1}, "Bi 6p": {"electrons_per_atom": 4.6, "centre_eV": -1.97, "lower_mark_eV": -3.7, "upper_mark_eV": -0.6}, "Sb 5s": {"electrons_per_atom": 1.8, "centre_eV": -8.55, "lower_mark_eV": -8.8, "upper_mark_eV": -7.3}, "Sb 5p": {"electrons_per_atom": 4.9, "centre_eV": -1.53, "lower_mark_eV": -3.4, "upper_mark_eV": -0.6}}, "shares_within_0.3_eV_of_the_valence_band_top_percent": {"Bi 6p": 55, "Sb 5p": 21, "Ba 5d": 15, "Bi 6s": 1, "Sb 5s": 1, "the rest": 7}, "shares_within_0.3_eV_of_the_conduction_band_bottom_percent": {"Bi 6p": 58, "Ba 5d": 16, "Sb 5p": 15, "Bi 6s": 1, "the rest": 9}, "shares_of_the_highest_filled_state_percent": {"Bi 6p": 60, "Sb 5p": 20, "Ba 5d": 11, "Bi 6s": 1, "Sb 5s": 1, "the rest": 7}, "shares_of_the_lowest_empty_state_percent": {"Bi 6p": 61, "Ba 5d": 17, "Sb 5p": 9, "Bi 6s": 2, "the rest": 10}}, "structure": {"cell": {"a": 14.393, "b": 4.897, "c": 8.863, "beta": 127.56}, "sites": [["Ba", "4i", 0.4393, 0, 0.1956], ["Mg", "4i", 0.2137, 0, 0.3486], ["Bi", "4i", 0.1639, 0, 0.6327], ["Sb", "2a", 0, 0, 0]], "relaxed_in": "r²SCAN+rVV10", "starting_structure": "a calculated one from the Alexandria database"}, "ground_state": {"method": "r²SCAN+rVV10", "program": "our DFT code", "energy_above_hull_meV_per_atom": 107, "magnetic_order": "antiferromagnetic"}, "notes_on_the_results": {"notes": ["The highest energy at which Ba 5p holds most of the states is −13.70 eV, and the next band begins 2.60 eV above that."]}, "run_times": {"this_property": ["Our DFT code, r²SCAN+rVV10 single point with density of states, 2 runs (14 atoms, 147 k-points, 576-point k-mesh for the density of states, spin-polarised): 80 s to 1.8 min each on 16 vCPUs (AMD EPYC).", "Of these, the runs added for the analysis of the shells (methods run: r²SCAN+rVV10) used 28 vCPU-minutes.", "Of these, the runs added for the analysis of the band edges (methods run: r²SCAN+rVV10) used 21 vCPU-minutes.", "A calculation may also rest on runs that weren't added for it."]}}